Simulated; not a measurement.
{"formula": "CuSbS3", "space_group": "R-3", "property": "point defect", "of": {"defect": "Si on Sb's site"}, "method": {"name": "HSE06 supercell at one k-point, with the atoms held where r²SCAN+rVV10 left them after a search in PBEsol, and corrected for its size", "program": "VASP 6.6.1, with our DFT code for the band gap and the permittivities, and pydefect 0.10.1 for the correction"}, "notes": ["Charges from +1 to −1 were calculated, in a supercell of 60 atoms whose images lie 11.3 Å apart. There, at one mean-value k-point, away from Γ, VASP relaxed nine defect structures with PBEsol, and then, with r²SCAN+rVV10, the best at each charge that the defect held. A relaxation stops, often at its first step in the second functional, once it is predicted to gain under 4 meV more in the first or 8 meV in the second, and that gain is counted. One that runs out of steps may have up to 50 meV left. The size correction (after Kumagai and Oba) uses a static permittivity of 7.3 to 18.4 by axis, from our DFT code's perturbation theory with r²SCAN. That functional gives this crystal a direct gap of only 0.34 eV, so the permittivity is a rough one, from a coarse k-mesh that avoids the points of high symmetry.", "This Si has no valence electron left to give once the defect's charge is −1, so at +1 the further holes are on the host's atoms. Only the nearest neighbours are listed, so longer bonds may be left out.", "The remaining notes are on the crystal's structure and ground state.", "r²SCAN+rVV10 puts Cu's and Ag's filled d levels too high, so such a compound's gap is typically 0.6 to 1.1 eV too narrow, and can close."], "values": {"host_band_gap_eV": 0.87, "stable_charges": [1, -1], "transition_levels": [{"charges": "+1/-1", "above_valence_band_eV": 0.19, "below_conduction_band_eV": 0.68}]}, "structure": {"cell": {"a": 6.282, "c": 18.16}, "sites": [["Cu", "6c", 0, 0, 0.0752], ["Sb", "6c", 0, 0, 0.3345], ["S", "18f", 0.0033, 0.3522, 0.9168]], "relaxed_in": "r²SCAN+rVV10", "starting_structure": "a calculated one from the Alexandria database"}, "ground_state": {"method": "r²SCAN+rVV10", "program": "our DFT code", "energy_above_hull_meV_per_atom": 38, "magnetic_order": "none"}, "notes_on_the_results": {"notes": ["VASP then ran HSE06 on two of the defect's structures and on the perfect cell, with the atoms held. Those are the states that were stable in r²SCAN or might become so, and the hybrid hasn't tested any other charge. The valence-band top is the perfect cell's highest level, moved by r²SCAN's step from its k-point to the true top, and the gap of 0.9 eV is HSE06's by our DFT code. These values leave out spin–orbit coupling, which narrows the ground state's gap by 0.02 eV.", "As the Fermi level rises through the gap, the defect's charge goes from +1 to −1. (+1/−1) lies 0.19 eV above the valence-band top and 0.68 eV below the conduction-band bottom. It takes more than one electron at once (negative U), and there the charge 0 lies 0.13 eV higher by a hydrogen-like estimate.", "Counting from the valence-band top, the study from r²SCAN+rVV10's energies, in the same gap, has (+1/−1) at 0.15 eV.", "At a charge of −1, it has 6 S at 2.35 Å, where Sb had 6 S at 2.54 Å. At a charge of +1, it has 6 S at 2.20 to 2.49 Å, where Sb had 6 S at 2.54 Å, and lies 0.4 Å off the site, and 2 S atoms have moved 0.8 to 0.9 Å off their sites, and two S have formed a bond of 2.11 Å."], "on_the_method": {"known_error": "Only two deep acceptors' levels were checked, which were 0.06 and 0.13 eV deeper than measured."}}, "run_times": {"this_property": ["Our DFT code, r²SCAN single point, 2 runs (10 atoms): 8 s (4×4×4 k-mesh) and 12 s (200 k-points) on 4 vCPUs (AMD EPYC).", "Our DFT code, r²SCAN single point with band energies (10 atoms, 100 k-points, bands at 112 k-points): 9 s on 16 vCPUs (AMD EPYC).", "Our DFT code, r²SCAN single point with band energies (10 atoms, 100 k-points, bands at 13 k-points): 15 s on 4 vCPUs (AMD EPYC).", "Our DFT code, HSE06 single point with band energies (10 atoms, 81 k-points, bands at 2 k-points): 77 s on 16 vCPUs (AMD EPYC).", "Our DFT code, HSE06 single point (10 atoms, 81 k-points): 57 s on 16 vCPUs (AMD EPYC).", "Our DFT code, r²SCAN single point with band energies (10 atoms, 98 k-points, bands at 4 k-points): 6 s on 4 vCPUs (AMD EPYC).", "Our DFT code, r²SCAN DFPT permittivity and Born charges with their ground state (10 atoms, 50 k-points): 2.4 min on 16 vCPUs (AMD EPYC).", "Our DFT code, r²SCAN DFPT Γ-point phonons with their ground state (10 atoms, 50 k-points): 8.3 min on 16 vCPUs (AMD EPYC).", "pydefect, finite-size charge corrections, 10 runs: 2 to 3 s each on 4 vCPUs (AMD EPYC), summing to 23 s.", "Its runs, timed or not, include those on the perfect crystal, and the semilocal search for the defect's structures."]}}